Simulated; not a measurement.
{"formula": "SrNi4Si4", "space_group": "P4_2/nmc", "property": "electric field gradients and quadrupole couplings", "method": {"name": "r²SCAN", "program": "our DFT code", "known_error": "In our tests on 74 crystals, 83 quadrupole couplings of various elements lay typically 10% from the measured ones, and within 25% four times in five, though small ones can be far off."}, "notes": ["The gradients are for atoms at rest. Vzz is the tensor's principal value of largest size. A coupling is the size of eQVzz/h, for the isotope's tabulated quadrupole moment Q (Stone, IAEA, INDC(NDS)-0833, 2021).", "The gradient at Ni is less sure than the known error says. In our repeats of gradients over 0.3 × 10²¹ V/m² that passed our other checks, our DFT code's and VASP's sizes differed by over a quarter at 17 of 48 sites of Ni and 12 of 44 of Ir, against 4% of all others."], "caution": "Some of these results are doubtful; see the notes after them.", "values": {"sites": {"Sr": {"Vzz_1e21_V_per_m2": -0.36, "asymmetry": 0.0, "isotope": "87Sr", "quadrupole_coupling_size_MHz": 2.64, "highest_NQR_line_MHz": 0.44}, "Ni": {"Vzz_1e21_V_per_m2": 1.36, "asymmetry": 0.05, "Vzz_axis": "at 68° to its shortest bond (to Si)", "isotope": "61Ni", "quadrupole_coupling_size_MHz": 5.32, "highest_NQR_line_MHz": 2.66}, "Si": {"Vzz_1e21_V_per_m2": -3.1, "asymmetry": 0.27}}}, "structure": {"origin_choice": 2, "cell": {"a": 5.666, "c": 7.895}, "sites": [["Sr", "2a", 0.75, 0.25, 0.75], ["Ni", "8g", 0.25, 0.021, 0.6304], ["Si", "8g", 0.25, 0.0434, 0.9228]], "relaxed_in": "r²SCAN", "starting_structure": "a calculated one from the Alexandria database"}, "ground_state": {"method": "r²SCAN", "program": "our DFT code", "energy_above_hull_meV_per_atom": 66, "magnetic_order": "none"}, "notes_on_the_results": {"notes": ["Among the atoms of Ni, Vzz lies along 4 different directions.", "By Löwdin's projections, Ni's d orbitals hold 8.90 electrons, and dxy + dx²−y² − (dxz + dyz)/2 − dz² is +0.06, with z along the axis of Vzz. These counts move charge from anions to cations, so they compare only between sites with like neighbours, and to about 0.03 electron. A positive imbalance makes Vzz more positive, but uneven p orbitals, which aren't counted, often outweigh it.", "At Sr and Si, a coarser mesh of k-points may change the gradient by up to a quarter, or by 0.04 × 10²¹ V/m² where it is small."]}, "run_times": {"this_property": ["Our DFT code, r²SCAN single point with electric field gradients (18 atoms, 720 k-points): 10 s on 16 vCPUs (AMD EPYC).", "Our DFT code, r²SCAN single point with electric field gradients (18 atoms, 360 k-points): 49 s on 4 vCPUs (Intel Xeon).", "Our DFT code, r²SCAN single point (18 atoms, 360 k-points): 62 s on 4 vCPUs (Intel Xeon).", "Together these used 10 vCPU-minutes."]}}